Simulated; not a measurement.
{"formula": "LiCu(SO4)F", "space_group": "C2/c", "property": "electric field gradients and quadrupole couplings", "method": {"name": "r²SCAN+U (U = 3 eV on Cu)", "program": "dft", "known_error": "In our tests on 74 crystals, none a known magnet or with a U, 83 quadrupole couplings lay typically 10% from the measured ones, but small ones can be far off, and in four salts with nearly degenerate d orbitals Fe's Mössbauer splittings were mostly 1.6 to 3 times too large."}, "notes": ["The gradients are for atoms at rest. Vzz is the tensor's principal value of largest size. A coupling is the size of eQVzz/h, for the isotope's tabulated quadrupole moment Q (Stone, IAEA, INDC(NDS)-0833, 2021). A site's number counts its element's sites in the structure's order.", "The gradients are those of the magnetic state, whose order, uneven filling of the orbitals or slight distortion can give a site a gradient or an asymmetry that the structure's symmetry forbids. Where it makes a site's atoms differ, the largest is given. An NQR line leaves out the hyperfine field of that order, which would split it.", "The remaining notes are on the crystal's structure and ground state.", "In our tests on ten oxides and oxychlorides of divalent Cu, the gap in r²SCAN with a U missed measured ones by 0.4 eV on average, and was from 1.0 too narrow to 0.4 too wide.", "r²SCAN+U can choose the wrong magnetic order, or give one to a crystal that really has none."], "caution": "The crystal's structure or ground state is in some doubt; see the notes after the results.", "structure": {"cell": {"a": 12.799, "b": 6.118, "c": 10.041, "beta": 117.46}, "sites": [["Li", "8f", 0.0452, 0.2329, 0.495], ["Cu", "8f", 0.1413, 0.1002, 0.8319], ["S", "8f", 0.1711, 0.4109, 0.2936], ["O", "8f", 0.0847, 0.4482, 0.1385], ["O", "8f", 0.1401, 0.2179, 0.3583], ["O", "8f", 0.1778, 0.4042, 0.8934], ["O", "8f", 0.209, 0.1246, 0.6931], ["F", "8f", 0.0261, 0.089, 0.9006]], "relaxed_in": "r²SCAN+U (U = 3 eV on Cu)", "starting_structure": "a calculated one from the Materials Project"}, "values": {"sites": {"Li": {"Vzz_1e21_V_per_m2": 0.086, "asymmetry": 0.36, "isotope": "7Li", "quadrupole_coupling_size_MHz": 0.084, "highest_NQR_line_MHz": 0.043}, "Cu": {"Vzz_1e21_V_per_m2": -19.8, "asymmetry": 0.26, "Vzz_axis": "at 82° to its shortest bond (to F)", "isotope": "63Cu", "quadrupole_coupling_size_MHz": 106, "highest_NQR_line_MHz": 53.4}, "S": {"Vzz_1e21_V_per_m2": -1.72, "asymmetry": 0.57, "isotope": "33S", "quadrupole_coupling_size_MHz": 2.89, "highest_NQR_line_MHz": 1.52}, "O1": {"Vzz_1e21_V_per_m2": 12.9, "asymmetry": 0.12, "isotope": "17O", "quadrupole_coupling_size_MHz": 7.99, "highest_NQR_line_MHz": 2.39}, "O2": {"Vzz_1e21_V_per_m2": 14.2, "asymmetry": 0.33, "isotope": "17O", "quadrupole_coupling_size_MHz": 8.82, "highest_NQR_line_MHz": 2.59}, "O3": {"Vzz_1e21_V_per_m2": 13.9, "asymmetry": 0.42, "isotope": "17O", "quadrupole_coupling_size_MHz": 8.59, "highest_NQR_line_MHz": 2.5}, "O4": {"Vzz_1e21_V_per_m2": 14.4, "asymmetry": 0.32, "isotope": "17O", "quadrupole_coupling_size_MHz": 8.89, "highest_NQR_line_MHz": 2.61}, "F": {"Vzz_1e21_V_per_m2": 7.93, "asymmetry": 0.38}}}, "ground_state": {"method": "r²SCAN+U", "program": "dft", "energy_above_hull_meV_per_atom": 4, "magnetic_order": "antiferromagnetic"}, "notes_on_the_results": {"notes": ["By Löwdin's projections, Cu's d orbitals hold 9.20 electrons, and dxy + dx²−y² − (dxz + dyz)/2 − dz² is −0.73, with z along the axis of Vzz. These counts move charge from anions to cations, so they compare only between sites with like neighbours, and to about 0.03 electron. A positive imbalance makes Vzz more positive, but uneven p orbitals, which aren't counted, often outweigh it.", "The remaining notes are on the crystal's structure and ground state.", "The electrons with a U may settle in several states, and this is the lowest that a search found in this cell."]}, "run_times": {"this_property": ["r²SCAN+U single point with electric field gradients (64 atoms, 60 k-points, spin-polarised): 7.3 min on 16 vCPUs (AMD EPYC).", "r²SCAN+U single point (64 atoms, 60 k-points, spin-polarised): 13 min on 16 vCPUs (AMD EPYC).", "Together these used 5.4 vCPU-hours."]}}